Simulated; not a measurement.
{"formula": "Y2Si2O7", "space_group": "C2/m", "property": "self-trapping of a carrier as a small polaron", "of": {"carrier": "electron"}, "method": {"name": "r²SCAN supercell at one k-point, searched from several distortions in PBEsol, with the carrier's self-interaction avoided by taking its energy from an orbital of the distorted, neutral cell and its forces from a run with a twentieth of it, and corrected for the cell's size", "program": "VASP 6.6.1, with our DFT code for the permittivities, and pydefect 0.10.1 for the correction", "known_error": "In 34 cases in oxides and halides, of which only three were free holes, it agreed with measurement on whether a carrier traps itself."}, "notes": ["A starting distortion around a single atom was calculated for Y, and for no other element.", "Only a few of the crystal's bonds and sites were distorted, so a trap elsewhere isn't ruled out.", "The remaining notes are on the crystal's structure and ground state.", "The gap in r²SCAN is typically 20 to 30% too narrow, by our tests."], "structure": {"cell": {"a": 6.884, "b": 8.992, "c": 4.732, "beta": 101.8}, "sites": [["Y", "4g", 0, 0.3065, 0], ["Si", "4i", 0.2179, 0, 0.4128], ["O", "2c", 0, 0, 0.5], ["O", "4i", 0.3798, 0, 0.7144], ["O", "8j", 0.2357, 0.1489, 0.2224]], "relaxed_in": "r²SCAN", "starting_structure": "a measured one from the Crystallography Open Database"}, "values": {"trapping_energy_eV": 0.0}, "ground_state": {"method": "r²SCAN", "program": "our DFT code", "energy_above_hull_meV_per_atom": 0, "magnetic_order": "none"}, "notes_on_the_results": {"notes": ["The supercell has 66 atoms, and its images lie 9.5 Å apart. In that cell, at one mean-value k-point, away from Γ, VASP relaxed two starting distortions with PBEsol, and then with r²SCAN the lowest that stayed localised. In r²SCAN, at that k-point, the undistorted cell's lowest empty orbital is 74% on Y and 26% on O, counting only what lies within spheres about the atoms, which would miss much of it if it is s-like.", "No self-trapped electron was found. Held on a row of Y atoms, 4.73 Å apart, that runs right through the supercell and its images, it costs 0.10 eV more than a free electron at the conduction-band bottom, and is on the verge of spreading out. So the trapping energy is given as 0, though that cost is within this method's error. A large polaron, wider than the cell, isn't ruled out."]}, "run_times": {"this_property": ["Our DFT code, r²SCAN single point (11 atoms, 75 k-points): 4 s on 4 vCPUs (AMD EPYC).", "Our DFT code, r²SCAN DFPT Γ-point phonons, permittivity and Born charges with their ground state (11 atoms, 75 k-points, 75-point k-mesh for the density and further k-points of its own for the field's response): 20 s on 16 vCPUs (AMD EPYC).", "pydefect, finite-size charge corrections, 3 runs: 5 to 7 s each on 4 vCPUs (AMD EPYC), summing to 17 s."]}}